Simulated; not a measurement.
{"title": "SiH₃* → SiH₂* + H*, at the two atoms of one dimer (Si–SiH₃ and Si–H) on Si(001)-2×1, with one P atom in the nearest like top site that isn't bonded to the site", "sort": "decomposition of an adsorbed fragment", "process": "epitaxy on Si from the vapour, or its doping, pretreatment or contamination", "equation": "SiH₃* → SiH₂* + H*", "surface": "Si(001)-2×1, with one P atom in the nearest like top site that isn't bonded to the site: rows of dimers, eight to a cell. It is clean but for the reacting site. The site is the two atoms of one dimer (Si and Si), of which the first bears SiH₃ and the second H. In the equation, * marks a group on the surface.", "series": [{"series": "decomposition of an adsorbed fragment, as a guest atom changes (reaction: SiH₃* → SiH₂* + H*; crystal: Si; face: (001)-2×1; cover of the other sites: none; other atom's group: H; at the two atoms of one dimer (Si–SiH₃ and Si–H))", "what_changes": "a guest atom", "here": "with one P atom in the nearest like top site that isn't bonded to the site"}, {"series": "decomposition of an adsorbed fragment, as the reaction changes (crystal: Si; face: (001)-2×1; cover of the other sites: none; site: the two atoms of one dimer; other atom's group: H; a guest atom: with one P atom in the nearest like top site that isn't bonded to the site)", "what_changes": "the reaction", "here": "SiH₃* → SiH₂* + H*, at the two atoms of one dimer (Si–SiH₃ and Si–H)"}], "method": {"slab": "The slab has 7 atomic layers, and was built at the bulk's r²SCAN+rVV10 lattice constants. Its lowest two layers are held, as is the underside's ending of H. The top's reconstruction and cover were chosen, and weren't tested against others. For this record DFT relaxed all but the 64 held atoms of the slab's 149 (Si₁₁₂PH₃₆), in a periodic cell of 15.37 by 15.37 Å at 90° (2.36 nm²) that is 25 Å high.", "dft": "Plane-wave PAW DFT in our DFT code, with a cutoff of 510 eV (around which the plane waves fade out), the single k-point (0.25, 0.25), Gaussian smearing of 0.02 eV and a dipole correction. Structures were converged on r²SCAN+rVV10's own forces, to 0.03 eV/Å unless a doubt says otherwise, by our optimiser, in which a learned potential only chooses the next point. Each energy is then a single point with a search for lower electronic states, magnetic ones included. The values in HSE06-D3(BJ), rev-vdW-DF2 and RPBE are such single points on r²SCAN+rVV10's structures, and not those methods' own minima or saddles. RPBE has no dispersion term, so can put a state that dispersion binds, as it does a large adsorbed molecule, far too high.", "search": "Paths were searched with the potential PET-MAD (PET-MAD-S 1.6, learned from r²SCAN without spin), with D3(BJ) added. From 13 choices of reacting atoms it relaxed 99 poses with the bonds half made, tried to climb from 19 of them to saddles, and drove the bonds from 10 other starts, and found 9 paths, repeats included. The choices were of these sorts: the group's H moves to a surface P atom that is two bonds from its site, and its Si atom bonds to a surface Si atom that is bonded to its site; the group's H moves to a surface P atom that is two bonds from its site, and its Si atom bonds to a surface Si atom that is two bonds from its site; the group's H moves to a surface P atom that is two bonds from its site, and its Si atom bonds to a surface Si atom that is three or more bonds from its site; the group's H moves to a surface Si atom that is two bonds from its site, and its Si atom bonds to a surface Si atom that is bonded to its site; the group's H moves to a surface Si atom that is two bonds from its site, and its Si atom bonds to a surface P atom that is two bonds from its site; the group's H moves to a surface Si atom that is two bonds from its site, and its Si atom bonds to a surface Si atom that is three or more bonds from its site; the group's H moves to a surface Si atom that is three or more bonds from its site, and its Si atom bonds to a surface Si atom that is bonded to its site; the group's H moves to a surface Si atom that is three or more bonds from its site, and its Si atom bonds to a surface P atom that is two bonds from its site; and 2 more. 2 of the lowest paths were then tried in DFT. The record gives one that runs downhill from the gas if there is one, and otherwise the lowest, preferring those without side reactions. Each saddle has a negative curvature in DFT, and was followed down on both sides. A lower path, or another reaction altogether, may exist.", "zero_point_terms": "They are harmonic, from the vibrations of 13 atoms at and around the reacting bonds, with all the others held. Each is for r²SCAN+rVV10's own states, and needn't suit a method whose value is between others.", "warnings": "The optimiser's points go through the program's interface for dynamics, which can warn of a trajectory's energy whenever the search jumps to an unrelated structure. A real change of electronic state at a given structure shows against its single point, and is then listed as a doubt."}, "known_errors": ["This sort of step missed our check against measurements. Against a barrier that we estimated from the measured lifetime of SiH₃ on Si(001) and an assumed prefactor, with zero-point terms added and the lowest of our mechanisms, r²SCAN+rVV10 was 0.34 eV too low (36% of its size). On the same structures the error was 0.34 eV (37%) in HSE06-D3(BJ), 0.53 eV (56%) in rev-vdW-DF2, 0.40 eV (43%) in RPBE.", "In 94 random steps of this kind, a second search with two to four times the tries found a path more than 0.1 eV lower, or one with no barrier, in 6, where barriers averaged 1.0 eV. Six slower ones hadn't ended, and neither search can find a mechanism that wasn't among its routes.", "On our structures, mostly of non-metals, VASP's single points repeated 133 of r²SCAN+rVV10's barriers to 0.008 eV on average (1% of their mean size), and 159 reaction energies to 0.012 eV (1%). A finer k-mesh moved such values by under 0.01 eV on average (under 1%), and by 0.17 eV at most.", "Energies are electronic ones, extrapolated to no smearing, with no zero-point, thermal or entropy terms and no spin–orbit coupling. They hold for this slab and coverage, and the slab's size wasn't varied for this case."], "doubts": ["Some of these results are doubtful; see the notes after them."], "reacting_bonds": {"site_and_mechanism": "the group's H moves to a surface Si atom that is three or more bonds from its site, and its Si atom bonds to a surface Si atom that is two bonds from its site", "bonds_to_form": ["H147–Si10", "Si146–Si15"], "bonds_to_break": ["Si146–H147"]}, "outcome": "Two saddles were found on the path.", "values": [{"quantity": "barrier", "definition": "The energy of saddle 1 less that of the surface before the step. It's the path's largest rise from a minimum to a later saddle. The path itself starts 0.24 eV above the latter, and no barrier between those two was calculated.", "eV": {"r²SCAN+rVV10": 0.92, "HSE06-D3(BJ)": 1.07, "rev-vdW-DF2": 1.2, "RPBE": 1.34}, "agreement": "The slab's 3 methods with dispersion span 0.28 eV, or 30% of r²SCAN+rVV10's value.", "zero_point_term_to_add_eV": {"r²SCAN+rVV10": -0.09}}, {"quantity": "reverse barrier", "definition": "The energy of saddle 1 less that of the path's end. It's the largest such rise on the way back from the path's end.", "eV": {"r²SCAN+rVV10": 1.6, "HSE06-D3(BJ)": 1.62, "rev-vdW-DF2": 1.54, "RPBE": 1.59}, "agreement": "The slab's 3 methods with dispersion span 0.08 eV, or 5% of r²SCAN+rVV10's value.", "zero_point_term_to_add_eV": {"r²SCAN+rVV10": -0.11}}, {"quantity": "reaction energy", "definition": "The energy of the path's end less that of the surface before the step. It's negative where the step releases energy. The product is the minimum in which this path ends, and may not be the lowest.", "eV": {"r²SCAN+rVV10": -0.69, "HSE06-D3(BJ)": -0.54, "rev-vdW-DF2": -0.34, "RPBE": -0.25}, "agreement": "The slab's 3 methods with dispersion agree on the sign, and span 0.35 eV, or 51% of r²SCAN+rVV10's value. RPBE, without dispersion, has the same sign as r²SCAN+rVV10.", "zero_point_term_to_add_eV": {"r²SCAN+rVV10": 0.02}}, {"quantity": "reaction energy to the lowest product found", "definition": "The same equation's energy, to the lowest product of a separate search over sites and conformers, which a learned potential proposed and DFT relaxed. No path to that product was calculated. This case's series take this value. Its route or site, before it relaxed: the group's H moves to a surface Si atom that is three or more bonds from its site, and its Si atom bonds to a surface Si atom that is two bonds from its site. In it Si8 is bonded to H148, P7, Si24 and Si20; Si15 is bonded to Si27, Si16, Si146 and Si31; Si146 is bonded to H149, H147, Si11 and Si15; H148 is bonded to Si8.", "eV": {"r²SCAN+rVV10": -0.9, "HSE06-D3(BJ)": -0.83, "rev-vdW-DF2": -0.74, "RPBE": -0.67}, "agreement": "The slab's 3 methods with dispersion agree on the sign, and span 0.16 eV, or 18% of r²SCAN+rVV10's value. RPBE, without dispersion, has the same sign as r²SCAN+rVV10."}], "rate_constants": {"about": "log₁₀ of rates in s⁻¹ over one saddle at one site, by harmonic transition-state theory. Each takes its method's energies, and r²SCAN+rVV10's quantum vibrations of the atoms that the zero-point terms cover, with those under 50 cm⁻¹ raised to that. The spread is that of the methods with dispersion. It isn't the whole error, since tunnelling, other paths, anharmonic motion and the other atoms' entropy are left out. None is given where a barrier is too low for the theory, or from a molecule that the method binds by under 3kT. They haven't been checked against measurements, and aren't rates of growth or etching.", "tables": [{"of": "From the surface before the step over saddle 1.", "rates": [{"celsius": 400, "log10_per_second": {"r²SCAN+rVV10": 6.1, "HSE06-D3(BJ)": 5.0, "rev-vdW-DF2": 4.0, "RPBE": 2.9}, "spread_in_decades": 2.1}, {"celsius": 600, "log10_per_second": {"r²SCAN+rVV10": 7.6, "HSE06-D3(BJ)": 6.7, "rev-vdW-DF2": 5.9, "RPBE": 5.1}, "spread_in_decades": 1.7}, {"celsius": 800, "log10_per_second": {"r²SCAN+rVV10": 8.5, "HSE06-D3(BJ)": 7.8, "rev-vdW-DF2": 7.2, "RPBE": 6.5}, "spread_in_decades": 1.3}, {"celsius": 1000, "log10_per_second": {"r²SCAN+rVV10": 9.2, "HSE06-D3(BJ)": 8.5, "rev-vdW-DF2": 8.0, "RPBE": 7.5}, "spread_in_decades": 1.2}]}, {"of": "Backwards from the path's end over saddle 1.", "rates": [{"celsius": 400, "log10_per_second": {"r²SCAN+rVV10": 2.6, "HSE06-D3(BJ)": 2.5, "rev-vdW-DF2": 3.1, "RPBE": 2.6}, "spread_in_decades": 0.6}, {"celsius": 600, "log10_per_second": {"r²SCAN+rVV10": 5.2, "HSE06-D3(BJ)": 5.2, "rev-vdW-DF2": 5.6, "RPBE": 5.3}, "spread_in_decades": 0.4}, {"celsius": 800, "log10_per_second": {"r²SCAN+rVV10": 6.9, "HSE06-D3(BJ)": 6.8, "rev-vdW-DF2": 7.2, "RPBE": 7.0}, "spread_in_decades": 0.4}, {"celsius": 1000, "log10_per_second": {"r²SCAN+rVV10": 8.1, "HSE06-D3(BJ)": 8.0, "rev-vdW-DF2": 8.3, "RPBE": 8.1}, "spread_in_decades": 0.3}]}]}, "notes": ["HSE06-D3(BJ)'s values are less sure, since the program warned of the surface before the step, saddle 1, saddle 2 and the path's end (dispersion reference change).", "rev-vdW-DF2's values are less sure, since the program warned of saddle 1 and saddle 2 (unconfirmed state, changed order)."], "states": {"about": "All of these are r²SCAN+rVV10's, unless a key names another method. An atom's number is its place in the cell, and a bonded neighbour is any atom within about 1.3 times the sum of the covalent radii, which at a saddle can be a mere contact. Energies count from the surface before the step, with any arriving gas far away. An imaginary wavenumber is from DFT's curvature along a direction that the optimiser's model gave, so its size is a lower limit. Stiff vibrations are the harmonic ones above 1300 cm⁻¹, of the atoms around the reacting bonds alone. Bader's charges are left out where their basins were doubtful, and on a slab with covalent bonds between like atoms, where their signs can mislead. Löwdin's are on another scale, and are too positive by the electrons that their orbitals miss, as their mean shows. Atoms' moments are Hirshfeld's. A slab's gap and edges are those of the whole thin slab at its k-points, surface states and underside included, so they aren't the material's own. Those points omit Γ, so they can overstate even the slab's gap, and serve only to compare states. The dipole is the whole cell's, and is positive where its positive end is on top.", "in_order": [{"state": "the surface before the step", "is": "a minimum", "energy_eV": 0.0, "lengths_Å": {"H147–Si10": 3.88, "Si146–Si15": 4.8, "Si146–H147": 1.49}, "stiff_vibrations_per_cm": [2188, 2209, 2224], "bonded_neighbours_Å": {"Si10": "Si22 2.33, Si26 2.33, Si9 2.34", "Si15": "Si16 2.32, Si31 2.34, Si27 2.35", "Si146": "H148 1.48, H149 1.49, H147 1.49, Si11 2.34", "H147": "Si146 1.49"}, "loewdin_charges_e": {"Si10": 0.24, "Si15": 0.23, "Si146": 0.42, "H147": -0.07, "mean of all atoms": 0.04}, "moments_muB": {"cell": 1.0, "Si8": 0.57}, "gap_eV": {"r²SCAN+rVV10": 0.61, "HSE06-D3(BJ)": 0.98}, "band_edges_from_the_vacuum_eV": {"r²SCAN+rVV10": {"highest_filled": -5.27, "lowest_empty": -4.65}, "HSE06-D3(BJ)": {"highest_filled": -5.43, "lowest_empty": -4.45}}, "dipole_e_Å": -0.24}, {"state": "the path's start", "is": "a minimum", "energy_eV": 0.24, "lengths_Å": {"H147–Si10": 3.42, "Si146–Si15": 4.64, "Si146–H147": 1.49}}, {"state": "saddle 1", "is": "a saddle", "energy_eV": 0.92, "lengths_Å": {"H147–Si10": 1.63, "Si146–Si15": 4.66, "Si146–H147": 2.01}, "angles_deg": {"Si146–H147–Si10": 151, "H147–Si146–Si15": 107}, "imaginary_wavenumber_per_cm": 763, "stiff_vibrations_per_cm": [2186, 2214], "bonded_neighbours_Å": {"Si10": "H147 1.63, Si22 2.35, Si26 2.35, Si9 2.45", "Si15": "Si16 2.31, Si27 2.35, Si31 2.35", "Si146": "H148 1.49, H149 1.49, Si11 2.35", "H147": "Si10 1.63"}, "loewdin_charges_e": {"Si10": 0.14, "Si15": 0.03, "Si146": 0.34, "H147": -0.07, "mean of all atoms": 0.04}, "moments_muB": {"cell": -1.0, "Si9": -0.61, "Si8": 0.56, "Si16": -0.46, "Si15": 0.46}, "gap_eV": {"r²SCAN+rVV10": 0.59, "HSE06-D3(BJ)": 0.87}, "dipole_e_Å": -0.11}, {"state": "intermediate 1", "is": "a minimum", "energy_eV": 0.59, "lengths_Å": {"H147–Si10": 1.49, "Si146–Si15": 4.61, "Si146–H147": 3.63}}, {"state": "saddle 2", "is": "a saddle", "energy_eV": 0.66, "lengths_Å": {"H147–Si10": 1.49, "Si146–Si15": 4.56, "Si146–H147": 3.63}, "angles_deg": {"Si146–H147–Si10": 118, "H147–Si146–Si15": 100}, "imaginary_wavenumber_per_cm": 351, "stiff_vibrations_per_cm": [2161, 2228, 2262], "bonded_neighbours_Å": {"Si10": "H147 1.49, Si26 2.36, Si22 2.36, Si9 2.40", "Si15": "Si16 2.31, Si27 2.35, Si31 2.36", "Si146": "H148 1.48, H149 1.48, Si11 2.28", "H147": "Si10 1.49"}, "loewdin_charges_e": {"Si10": 0.16, "Si15": 0.03, "Si146": 0.24, "H147": -0.04, "mean of all atoms": 0.04}, "moments_muB": {"cell": 1.0, "Si146": -0.7, "Si9": 0.57, "Si8": 0.56, "Si16": -0.46}, "gap_eV": {"r²SCAN+rVV10": 0.59, "HSE06-D3(BJ)": 0.91}, "dipole_e_Å": -0.15}, {"state": "the path's end", "is": "a minimum", "energy_eV": -0.69, "lengths_Å": {"H147–Si10": 1.49, "Si146–Si15": 2.41, "Si146–H147": 4.33}, "stiff_vibrations_per_cm": [2150, 2163, 2172], "bonded_neighbours_Å": {"Si10": "H147 1.49, Si22 2.36, Si26 2.36, Si9 2.40", "Si15": "Si27 2.36, Si16 2.39, Si146 2.41, Si31 2.43", "Si146": "H148 1.49, H149 1.49, Si11 2.41, Si15 2.41", "H147": "Si10 1.49"}, "loewdin_charges_e": {"Si10": 0.16, "Si15": 0.0, "Si146": 0.35, "H147": -0.04, "mean of all atoms": 0.04}, "moments_muB": {"cell": 1.0, "Si16": -0.58, "Si9": 0.57, "Si8": 0.56}, "gap_eV": {"r²SCAN+rVV10": 0.71, "HSE06-D3(BJ)": 1.04}, "dipole_e_Å": -0.13}]}, "structures": {"about": "Positions in Å of the reacting groups and the atoms that hold them, with the vacuum along +z. The slab is periodic in its plane, so two bonded atoms may be printed a cell apart. The minima and saddles are r²SCAN+rVV10's.", "the path's start": "Si9 0.81 7.68 14.94; Si10 3.19 7.69 14.89; Si11 8.37 7.62 15.00; Si15 8.41 11.54 14.85; Si16 10.72 11.51 14.90; Si22 3.76 5.69 13.80; Si26 3.75 9.68 13.80; Si27 7.79 9.55 13.76; Si31 7.79 13.56 13.82; Si146 7.40 7.63 17.12; H147 5.92 7.59 16.95; H148 7.83 6.45 17.92; H149 7.77 8.88 17.85", "saddle 1": "Si9 0.94 7.68 15.01; Si10 3.38 7.68 14.93; Si11 8.19 7.62 14.98; Si15 8.39 11.53 14.84; Si16 10.70 11.51 14.90; Si22 3.76 5.69 13.76; Si26 3.76 9.68 13.76; Si27 7.77 9.56 13.72; Si31 7.78 13.56 13.82; Si146 6.49 7.66 16.59; H147 4.55 7.67 16.07; H148 6.39 6.47 17.48; H149 6.42 8.91 17.40", "saddle 2": "Si9 0.81 7.69 14.95; Si10 3.21 7.69 14.98; Si11 8.35 7.62 14.98; Si15 8.41 11.54 14.85; Si16 10.72 11.51 14.89; Si22 3.74 5.71 13.81; Si26 3.73 9.67 13.80; Si27 7.78 9.57 13.75; Si31 7.79 13.56 13.82; Si146 7.27 7.67 16.99; H147 3.69 7.69 16.40; H148 6.99 6.46 17.78; H149 6.65 8.92 17.49", "the path's end": "Si9 0.82 7.69 14.95; Si10 3.22 7.69 14.97; Si11 8.38 7.85 14.97; Si15 8.35 11.32 14.99; Si16 10.74 11.45 14.93; Si22 3.73 5.70 13.80; Si26 3.76 9.67 13.80; Si27 7.86 9.59 13.47; Si31 7.76 13.43 13.93; Si146 7.61 9.57 16.47; H147 3.71 7.69 16.38; H148 7.96 9.56 17.92; H149 6.12 9.57 16.35"}, "notes_on_the_results": {"doubts": ["In at least one state a bare dimer is flat, with opposed spins, where the clean face's are buckled. ", "The program warned of the lowest product in HSE06-D3(BJ) (dispersion reference change).", "The single point of the path's start has a force of 0.40 eV/Å, where the run that made its structure had 0.01."]}, "run_times": ["relaxations with the learned potential PET-MAD and D3(BJ) (149 atoms): 75 s on 8 vCPUs (AMD EPYC).", "r²SCAN+rVV10 relaxation in our DFT code, with the learned potential PET-MAD choosing the steps, 9 runs (149 atoms): 229 to 1,028 s each on 16 vCPUs (AMD EPYC, Intel Xeon).", "r²SCAN+rVV10 single point in our DFT code, with a search for lower electronic states, 13 runs (149 atoms): 119 to 951 s each on 16 vCPUs (AMD EPYC, Intel Xeon).", "search for the step's paths with the learned potential PET-MAD and D3(BJ) (149 atoms): 4,906 s on 16 vCPUs (AMD EPYC).", "r²SCAN+rVV10 search for saddles and their ends in our DFT code, with the learned potential PET-MAD choosing the steps (149 atoms): 10,906 s on 16 vCPUs (AMD EPYC).", "rev-vdW-DF2 single point in our DFT code, with a search for lower electronic states, 2 runs (149 atoms): 127 to 233 s each on 16 vCPUs (AMD EPYC, AMD EPYC 9755).", "RPBE single point in our DFT code, with a search for lower electronic states, 2 runs (149 atoms): 65 to 89 s each on 16 vCPUs (AMD EPYC).", "HSE06-D3(BJ) single point in our DFT code, with a search for lower electronic states (149 atoms): 20 s on one H200.", "rev-vdW-DF2 single points on 3 structures in our DFT code, with a search for lower electronic states (149 atoms): 1,198 s on 16 vCPUs (AMD EPYC).", "RPBE single points on 3 structures in our DFT code, with a search for lower electronic states (149 atoms): 694 s on 16 vCPUs (AMD EPYC).", "HSE06-D3(BJ) single points on 3 structures in our DFT code, with a search for lower electronic states (149 atoms): 77 s on one H200.", "r²SCAN+rVV10 force constants by finite differences in our DFT code, 4 runs (149 atoms): 2,096 to 2,815 s each on 16 vCPUs (AMD EPYC).", "search for the lowest product with the learned potential PET-MAD and D3(BJ) (149 atoms): 503 s on 16 vCPUs (AMD EPYC).", "HSE06-D3(BJ) single point in our DFT code, with a search for lower electronic states (149 atoms): 881 s on 16 vCPUs (Intel Xeon)."]}